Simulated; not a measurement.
{"material": "amorphous SiO₂/largely crystalline HfO₂ with an oxide layer of 50% Hg and 50% Zr", "family": "dipole layers between amorphous silica and largely crystalline hafnia", "design": {"dopant": "Zr", "codopant": "Hg", "share": 50}, "added_cations_1e14_per_cm2": {"Hg": 3.63, "Zr": 3.63}, "method": "Learned potentials made this structure. NEP89 quenched the two films, and PET-MAD relaxed them, and then, with every mass set to 25 u, melted the middle of the stack at 5000 K, held it at 3200 K for 4.5 ps, cooled it to 1400 K in 9 ps and then to 100 K, and relaxed it. r²SCAN at 500 eV (PAW, Γ point, dipole correction) then relaxed it for up to 12 steps, towards 0.12 eV/Å. Atoms tagged 0 stayed where the potentials put them, and those tagged 2 moved as one body. The undoped stacks' and crystalline oxides' values were calculated beforehand in the DFT code, with the same PAW files. A threshold shift is the vacuum step of a blank, which is the same stack with a layer of HfO₂, less this stack's.", "check_against_measurements": "This method missed its check: for six elements, differences between mean shifts were 0.32 V off, where 0.25 was allowed and predicting no change gives 0.44. That supports a large change's direction, and not its size. The other quantities are unchecked. No measured shift was compared for Hg. No measured shift was compared for Zr.", "limits": "There is no silicon channel, gate metal or fixed charge, and the layer was put at the interface by hand. The potentials have no explicit long-range electrostatics. PET-MAD's energies favour large dipoles more than r²SCAN's do, so it probably exaggerates differences between layers. The slab's free faces can set its gap. The melt's height is fixed by an assumed volume for each oxide, which the added thickness mostly repeats.", "note": "This is one small glass. Its step scatters from glass to glass by 0.6 to 1.2 V, depending on the layer, so only the mean of many is a prediction. A state's shares are as the DFT code divides it among the atoms, and another division would give other shares.", "zero_of_the_shifts": "The blank only adds HfO₂ to HfO₂, which should shift nothing, yet its vacuum step lies 0.26 ± 0.05 V from that of the stack with no layer, for an unknown cause. So the zero of these shifts is unsure by about that much, and those from the blank were mostly more negative than the measured ones.", "r2SCAN": {"vacuum_step_hafnia_less_silica_eV": -0.793, "slab_gap_eV": 2.38, "highest_filled_state_shares": {"O": 0.95, "Si": 0.0, "Hf": 0.05, "Zr": 0.0, "Hg": 0.0}, "lowest_empty_state_shares": {"O": 0.52, "Si": 0.01, "Hf": 0.05, "Zr": 0.02, "Hg": 0.4}, "threshold_shift_V": -0.546, "largest_force_left_eV_per_angstrom": 0.213, "dopants": {"Hg": {"effective_coordination_number": 2.58, "oxygen_bond_angstrom": 2.13, "share_of_its_oxygens_on_Si": 0.3, "share_of_its_oxygens_on_Hf": 0.6}, "Zr": {"effective_coordination_number": 5.44, "oxygen_bond_angstrom": 2.095, "share_of_its_oxygens_on_Si": 0.18, "share_of_its_oxygens_on_Hf": 0.65}}, "Si_O_Si_bridges": 45, "oxygens_on_one_Si": 6, "O_O_bonds": 0}, "structure_from_the_learned_potentials": {"cell_angstrom": [10.5, 10.5, 30.0], "elements": "O Si O O O O Si O O O Si O O O Si O O Si O Si O Si O O O Si O Si Si O Si Si O O O O Si O O O O O Si O O O O O Si Si Si Si O O O O O O O O Si O O Si Si Si O O Si O Si O Hf O O O Hf Hf Hf O O O Hf Hf O O O Hf Hf O O Hf O O O O Hf O O Hf Hf Hf O O O O O O Hf O Hf O O O O O Hf O Hf Hf O Hf O Hf O O O O O O Hf O Hf O O O O O Hf Hf O O O O Zr Zr O O O O O O Hg O O Hg Hg Hg O O Zr Zr O O", "tags": "10101111011001011011101010001011110111000010000100101010010000010110110022222221112212211212111112211222112221112121212121212121221122121211121111111111111111111111", "positions_angstrom": [[9.992, 2.813, 13.755], [9.276, 6.598, 9.185], [1.61, 10.104, 10.948], [2.996, 5.014, 5.468], [8.62, 1.782, 11.467], [8.476, 8.047, 12.648], [9.358, 6.782, 12.217], [10.082, 10.229, 12.641], [1.563, 6.036, 7.199], [8.886, 6.35, 10.718], [0.898, 0.494, 12.122], [9.256, 2.443, 7.753], [2.486, 1.594, 9.193], [7.768, 10.077, 13.937], [8.118, 1.306, 7.642], [7.975, 9.929, 11.064], [2.681, 3.125, 13.459], [5.619, 5.34, 8.739], [4.976, 3.373, 11.826], [2.823, 0.36, 10.19], [9.752, 3.954, 11.337], [3.418, 9.474, 7.722], [1.291, 5.125, 13.97], [8.483, 7.932, 8.667], [4.567, 1.393, 13.602], [4.455, 5.193, 6.171], [5.246, 6.572, 5.809], [1.819, 4.564, 6.536], [4.886, 1.79, 12.048], [4.248, 5.209, 7.829], [2.987, 1.665, 14.031], [0.636, 3.412, 10.682], [8.837, 5.67, 13.312], [0.407, 7.157, 12.407], [0.328, 7.123, 9.132], [6.191, 5.66, 12.624], [8.541, 9.643, 12.588], [1.802, 4.332, 11.304], [0.644, 3.569, 9.04], [4.739, 2.2, 7.885], [10.146, 8.079, 6.758], [4.772, 8.794, 7.146], [7.377, 4.999, 13.503], [6.522, 4.073, 8.22], [7.016, 1.912, 6.608], [3.622, 9.763, 9.325], [6.17, 6.789, 8.267], [6.134, 1.105, 11.389], [5.922, 2.996, 7.129], [5.887, 7.631, 6.894], [7.532, 0.928, 10.654], [8.675, 8.676, 7.241], [1.891, 0.625, 13.419], [8.685, 10.321, 7.29], [0.768, 1.913, 11.323], [0.257, 4.085, 6.432], [2.465, 3.141, 7.057], [6.928, 5.117, 15.048], [2.119, 8.528, 7.575], [7.323, 1.287, 9.056], [10.026, 3.853, 7.886], [3.101, 0.407, 6.989], [5.366, 3.873, 5.869], [4.973, 4.975, 11.808], [0.922, 7.451, 7.638], [9.042, 2.992, 12.469], [7.573, 3.49, 12.984], [9.201, 5.213, 8.286], [2.277, 4.58, 12.845], [5.2, 5.408, 10.273], [3.167, 1.871, 7.737], [7.318, 8.254, 6.404], [9.684, 2.451, 23.002], [8.329, 9.455, 24.463], [3.079, 5.95, 24.473], [8.329, 5.95, 24.464], [9.697, 5.95, 22.996], [7.028, 4.198, 24.102], [9.697, 9.452, 22.994], [4.268, 5.924, 20.934], [6.476, 9.261, 17.387], [4.214, 9.438, 20.888], [1.782, 7.7, 24.102], [7.034, 7.701, 24.094], [1.673, 7.677, 18.516], [8.271, 0.715, 22.512], [5.879, 2.453, 24.53], [8.727, 7.578, 20.17], [7.907, 9.503, 15.898], [3.021, 4.193, 22.521], [9.65, 10.235, 16.462], [1.774, 0.703, 24.11], [4.551, 2.711, 17.743], [9.292, 9.427, 20.906], [9.366, 5.858, 20.971], [8.608, 5.509, 18.728], [0.496, 9.446, 17.936], [0.627, 2.451, 24.532], [5.55, 4.198, 22.718], [5.694, 2.232, 19.277], [9.038, 1.779, 17.18], [4.445, 5.951, 23.0], [0.301, 4.198, 22.719], [5.889, 5.956, 24.522], [9.848, 0.621, 18.746], [9.514, 8.246, 18.526], [3.033, 7.703, 22.518], [5.549, 0.705, 22.718], [4.432, 2.452, 23.009], [0.47, 2.24, 16.623], [2.431, 2.37, 17.472], [1.647, 5.984, 20.586], [5.89, 9.449, 24.524], [3.002, 1.624, 15.626], [5.56, 7.702, 22.706], [2.002, 4.216, 16.653], [7.028, 0.704, 24.101], [9.459, 2.573, 20.915], [4.444, 9.452, 23.002], [8.697, 0.785, 20.334], [3.07, 2.454, 24.49], [2.72, 7.759, 20.318], [8.272, 4.192, 22.514], [8.34, 4.198, 20.228], [0.638, 5.954, 24.526], [1.678, 9.504, 20.308], [3.078, 9.454, 24.474], [2.028, 0.412, 18.147], [0.301, 0.705, 22.719], [3.02, 0.714, 22.523], [2.801, 4.477, 20.393], [4.496, 0.466, 18.904], [1.776, 4.198, 24.109], [8.321, 2.453, 24.481], [8.908, 3.751, 16.337], [0.311, 7.702, 22.709], [3.462, 5.262, 18.6], [8.284, 7.703, 22.508], [2.913, 0.584, 20.162], [5.679, 9.294, 19.195], [8.27, 7.566, 15.864], [0.637, 9.448, 24.525], [4.397, 2.384, 20.816], [6.336, 4.225, 19.933], [5.37, 6.003, 19.094], [1.896, 6.272, 17.088], [1.255, 8.384, 16.188], [6.346, 5.89, 17.428], [4.291, 7.806, 18.896], [3.318, 6.814, 15.772], [6.785, 0.431, 19.935], [6.76, 7.6, 19.861], [0.748, 7.808, 14.3], [3.64, 1.109, 11.327], [7.383, 1.082, 16.343], [5.224, 0.764, 16.194], [3.572, 9.182, 16.075], [5.062, 5.916, 15.425], [2.16, 2.663, 19.535], [0.01, 5.817, 16.352], [8.321, 5.769, 16.752], [0.267, 3.928, 15.411], [3.638, 5.474, 12.588], [7.932, 2.487, 18.871]]}, "structure_after_r2SCAN": {"cell_angstrom": [10.5, 10.5, 30.0], "elements": "O Si O O O O Si O O O Si O O O Si O O Si O Si O Si O O O Si O Si Si O Si Si O O O O Si O O O O O Si O O O O O Si Si Si Si O O O O O O O O Si O O Si Si Si O O Si O Si O Hf O O O Hf Hf Hf O O O Hf Hf O O O Hf Hf O O Hf O O O O Hf O O Hf Hf Hf O O O O O O Hf O Hf O O O O O Hf O Hf Hf O Hf O Hf O O O O O O Hf O Hf O O O O O Hf Hf O O O O Zr Zr O O O O O O Hg O O Hg Hg Hg O O Zr Zr O O", "tags": "10101111011001011011101010001011110111000010000100101010010000010110110022222221112212211212111112211222112221112121212121212121221122121211121111111111111111111111", "positions_angstrom": [[10.023, 2.866, 13.707], [9.276, 6.598, 9.185], [1.654, 10.134, 10.988], [2.996, 5.014, 5.468], [8.641, 1.881, 11.393], [8.482, 8.121, 12.641], [9.382, 6.862, 12.216], [10.108, 10.298, 12.648], [1.563, 6.036, 7.199], [8.893, 6.384, 10.734], [0.929, 0.55, 12.124], [9.256, 2.443, 7.753], [2.486, 1.594, 9.193], [7.672, 10.249, 13.702], [8.118, 1.306, 7.642], [8.104, 9.979, 10.946], [2.722, 3.201, 13.567], [5.619, 5.34, 8.739], [5.057, 3.382, 11.85], [2.854, 0.374, 10.19], [9.842, 4.037, 11.342], [3.418, 9.474, 7.722], [1.281, 5.237, 13.766], [8.483, 7.932, 8.667], [4.603, 1.431, 13.601], [4.455, 5.193, 6.171], [5.246, 6.572, 5.809], [1.819, 4.564, 6.536], [4.946, 1.797, 12.037], [4.248, 5.209, 7.829], [3.022, 1.703, 14.046], [0.693, 3.439, 10.667], [8.869, 5.766, 13.36], [0.42, 7.294, 12.336], [0.328, 7.123, 9.132], [6.285, 5.728, 12.479], [8.584, 9.703, 12.484], [1.948, 4.269, 11.249], [0.644, 3.569, 9.04], [4.739, 2.2, 7.885], [10.146, 8.079, 6.758], [4.772, 8.794, 7.146], [7.397, 5.075, 13.45], [6.522, 4.073, 8.22], [7.016, 1.912, 6.608], [3.622, 9.763, 9.325], [6.17, 6.789, 8.267], [6.199, 1.074, 11.431], [5.922, 2.996, 7.129], [5.887, 7.631, 6.894], [7.572, 0.967, 10.63], [8.675, 8.676, 7.241], [1.924, 0.69, 13.422], [8.685, 10.321, 7.29], [0.782, 1.944, 11.315], [0.257, 4.085, 6.432], [2.465, 3.141, 7.057], [6.799, 5.211, 14.952], [2.119, 8.528, 7.575], [7.323, 1.287, 9.056], [10.026, 3.853, 7.886], [3.101, 0.407, 6.989], [5.366, 3.873, 5.869], [5.028, 4.987, 11.782], [0.922, 7.451, 7.638], [9.083, 3.057, 12.424], [7.626, 3.563, 12.968], [9.201, 5.213, 8.286], [2.348, 4.598, 12.792], [5.134, 5.407, 10.245], [3.167, 1.871, 7.737], [7.318, 8.254, 6.404], [9.423, 2.939, 22.746], [8.068, 9.943, 24.206], [2.818, 6.439, 24.216], [8.068, 6.439, 24.208], [9.436, 6.438, 22.739], [6.767, 4.686, 23.845], [9.436, 9.94, 22.737], [4.011, 6.419, 20.655], [5.635, 9.815, 16.781], [3.998, 9.954, 20.577], [1.521, 8.189, 23.846], [6.773, 8.19, 23.837], [1.376, 8.002, 18.247], [8.01, 1.203, 22.256], [5.618, 2.941, 24.274], [8.4, 8.142, 19.994], [7.63, 9.81, 15.626], [2.76, 4.682, 22.265], [9.417, 10.476, 16.227], [1.514, 1.191, 23.853], [4.424, 3.349, 17.501], [9.019, 9.937, 20.663], [9.031, 6.387, 20.694], [8.552, 5.724, 18.4], [0.261, 9.763, 17.682], [0.366, 2.939, 24.276], [5.289, 4.687, 22.461], [5.477, 2.747, 19.1], [8.95, 2.113, 16.944], [4.184, 6.44, 22.744], [0.04, 4.687, 22.463], [5.628, 6.444, 24.266], [9.61, 0.981, 18.525], [9.24, 8.641, 18.326], [2.772, 8.191, 22.262], [5.288, 1.193, 22.461], [4.172, 2.941, 22.753], [0.4, 2.441, 16.401], [2.261, 2.563, 17.32], [1.398, 6.313, 20.322], [5.629, 9.938, 24.267], [3.123, 1.587, 15.649], [5.299, 8.191, 22.45], [1.88, 4.426, 16.493], [6.767, 1.192, 23.845], [9.236, 3.028, 20.64], [4.183, 9.941, 22.745], [8.412, 1.268, 20.073], [2.81, 2.942, 24.234], [2.415, 8.07, 20.074], [8.011, 4.68, 22.257], [8.149, 4.657, 19.996], [0.377, 6.443, 24.27], [1.421, 9.83, 20.171], [2.817, 9.942, 24.218], [1.72, 0.695, 18.038], [0.04, 1.194, 22.462], [2.759, 1.203, 22.267], [2.621, 4.845, 20.165], [4.123, 1.094, 18.623], [1.515, 4.686, 23.852], [8.06, 2.941, 24.225], [8.862, 4.041, 16.131], [0.05, 8.19, 22.453], [3.267, 5.686, 18.363], [8.023, 8.192, 22.252], [2.569, 0.946, 20.014], [5.257, 9.845, 18.915], [8.002, 7.912, 15.702], [0.376, 9.937, 24.269], [4.18, 2.985, 20.585], [6.146, 4.73, 19.666], [5.17, 6.503, 18.841], [1.824, 6.496, 16.93], [1.465, 8.982, 15.907], [6.23, 6.303, 17.237], [3.978, 8.264, 18.609], [3.205, 7.003, 15.574], [6.49, 0.85, 19.602], [6.46, 8.195, 19.477], [0.939, 8.115, 14.112], [3.698, 1.139, 11.305], [7.351, 1.407, 15.968], [5.456, 2.14, 16.04], [3.583, 9.39, 16.212], [4.93, 6.047, 15.268], [1.953, 3.027, 19.305], [-0.043, 6.168, 16.095], [8.227, 6.074, 16.515], [0.218, 4.202, 15.217], [3.718, 5.482, 12.597], [7.675, 2.855, 18.608]]}, "run_times": ["melt and quench of 2 cells with the learned potential PET-MAD, 64 runs (164 atoms): 2,432 to 6,068 s each on 4 vCPUs (AMD EPYC, Intel Xeon).", "r²SCAN relaxation, 117 runs (164 atoms): 139 to 2,108 s each on 16 vCPUs (AMD EPYC, Intel Xeon).", "HSE06 single point, 2 runs (164 atoms): 415 to 482 s each on 16 vCPUs (AMD EPYC)."]}